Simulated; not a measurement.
{"formula": "Mg2(SeO3)F2", "space_group": "Pnma", "property": "point defect", "of": {"defect": "Mg vacancy"}, "method": {"name": "r²SCAN supercell at one k-point, searched from several starting structures in PBEsol, corrected for its size, and set against HSE06's band edges", "program": "VASP 6.6.1, with our DFT code for the band edges and the permittivity, and pydefect 0.10.1 for the correction"}, "notes": ["Charges from +4 to −2 were calculated, in a supercell of 128 atoms whose images lie 12.4 Å apart. There, at one mean-value k-point, away from Γ, VASP relaxed 68 defect structures with PBEsol, and then, with r²SCAN, the best at each charge that the defect held. A relaxation stops, often at its first step in the second functional, once it is predicted to gain under 4 meV more in the first or 8 meV in the second, and that gain is counted. One that runs out of steps may have up to 50 meV left. The size correction (after Kumagai and Oba) uses a static permittivity of 5.6 to 7.3 by axis.", "Only the nearest neighbours are listed, so longer bonds may be left out.", "The remaining notes are on the crystal's structure and ground state.", "The gap in r²SCAN is typically 20 to 30% too narrow, by our tests."], "caution": "Some of these results are doubtful; see the notes after them.", "structure": {"cell": {"a": 7.156, "b": 10.107, "c": 5.193}, "sites": [["Mg", "8d", 0.0938, 0.0629, 0.2469], ["Se", "4c", 0.3193, 0.25, 0.8477], ["O", "4c", 0.163, 0.25, 0.1027], ["O", "8d", 0.0407, 0.621, 0.4273], ["F", "8d", 0.159, 0.5417, 0.9251]], "relaxed_in": "r²SCAN", "starting_structure": "a guess, made by putting other elements into another crystal's structure, and relaxing or resizing it with learned potentials"}, "values": {"stable_charges": null, "transition_levels": null, "formation_energy_with_fermi_level_at_valence_band_top_eV": null, "formation_energy_with_fermi_level_in_mid_gap_eV": null}, "ground_state": {"method": "r²SCAN", "program": "our DFT code", "energy_above_hull_meV_per_atom": 0, "magnetic_order": "none"}, "notes_on_the_results": {"notes": ["The band edges are HSE06's, by our DFT code, 6.8 eV apart. Aligned by the mean electrostatic potential, HSE06's valence-band top lies 0.65 eV below r²SCAN's, and its conduction-band bottom 0.42 eV above r²SCAN's, whose gap is 5.74 eV with the supercell's settings. Unless it is said below, a deep level stays put while those edges move, so its depth changes by that edge's shift.", "The defect's levels aren't settled, since at a charge of +3 and −1 a run didn't finish or didn't settle.", "The study goes on without counting those runs of the defect, so none of the numbers below is settled. As the Fermi level rises through the gap, the defect's charge goes from +1 to −1, then −2. (+1/−1) isn't settled: it comes out 0.88 eV above the valence-band top and 5.93 eV below the conduction-band bottom, but would move towards the trapped hole's level by as much as that one is too deep, divided by its change of charge. The crossing (+1/−2) doesn't depend on that, and lies 1.48 eV above the valence-band top. (−1/−2) lies 2.68 eV above the valence-band top and 4.12 eV below the conduction-band bottom: its hole traps itself on and around one O (one with 1 Mg and 1 Se neighbours). That comes from the closed shell's own orbital, counted from the band edge, which avoids the self-interaction that spreads such a carrier. This level moves with that edge, so HSE06's shift is no part of its depth.", "At a charge of −2, its 3 nearest F (at first 2.02 Å away) move about 0.2 Å outwards, and its 3 nearest O (at first 2.03 to 2.12 Å away) move about 0.15 Å outwards. At a charge of +1, with one unpaired electron and 89% of the atoms' spin on two O, one O atom nearby moves 1.8 Å, into the empty site, and then has 1 O at 1.28 Å. At a charge of −1 the defect has the trapped hole. 35% of its orbital is on one O, with 28% on one Se and 31% in all on two more O nearby. The first O's bond to Se, of 1.65 Å, shortens by 0.02 Å, and its bond to Mg, of 2.02 Å, lengthens by 0.10 Å.", "Formation energy, not settled: 1.09 eV with the Fermi level in mid-gap (3.45 eV at the valence-band top and −5.72 eV at the conduction-band bottom), under the conditions of growth that favour the defect most, with a chemical potential, counted from the element at 0 K, of −5.86 eV for Mg, in equilibrium with O₂ gas at 1000 K and 1 bar, elemental Se and solid MgF₂ from the Materials Project. Under the conditions that favour it least, it costs 1.52 eV more. Where the energy is below zero, the defect would form until it had moved the Fermi level.", "At a charge of −1 the defect can capture an electron from the conduction-band bottom, which frees 4.12 eV. Its luminescence isn't settled, since its levels aren't, so these numbers are only for information. The atoms then move, by 2.9 amu^½ Å in mass-weighted distance, and give 1.25 eV to phonons, so the emission peaks at 2.87 eV. Of that relaxation, 0.36 eV is the correction for the cell's size, mostly for the ions' polarisation beyond it. The motion and its forces are only those within the cell. By the forces that set off that motion, the phonons' mean energy is 70 meV, and so the Huang–Rhys factor is 18. That makes the band 0.70 eV wide at half its height in the cold, and 0.74 eV at 300 K. The two states' parabolas cross 1.6 eV up, which is the classical barrier to capture without light. Any error in HSE06's gap passes into these energies.", "At a charge of +3, +2, 0 and −1 at least one starting structure didn't settle, or rearranged the whole cell, and is left out. At a charge of 0 or above, the vacancy's holes can bond the anions around it in many ways. So further starting structures brought those anions together, or moved one towards the empty site. The most promising new structures, if any, were also relaxed in r²SCAN, and count where it finds them clearly lower. A still lower one isn't ruled out.", "These further numbers aren't settled. A state at a charge of +3 isn't counted, since this method can't put a further, loosely held hole on the same footing as the trapped first one. If it is counted, then by r²SCAN's own states, at +4, +3, +2, +1, 0, −1 and −2, without the trapped one, (+3/+1) lies 0.09 eV above the valence-band top."], "on_the_method": {"known_error": "This sort of defect wasn't checked systematically, but donors' levels deeper than 0.1 eV were 0.4 eV from measured ones on average, and anion vacancies' 0.6 eV; formation energies were 0.5 eV off for Schottky and Frenkel pairs, nearly all in halides, and a like calculation of neutral oxygen vacancies was 0.8 eV off."}}, "run_times": {"this_property": ["Our DFT code, r²SCAN single point (32 atoms, 36 k-points): 8 s on 4 vCPUs (AMD EPYC).", "Our DFT code, HSE06 single point with band energies (32 atoms, 18 k-points, bands at 4 k-points): 2.4 min on 16 vCPUs (Intel Xeon).", "Our DFT code, r²SCAN single point with band energies (32 atoms, 64 k-points, bands at 4 k-points): 14 s on 16 vCPUs (Intel Xeon).", "Our DFT code, r²SCAN DFPT Γ-point phonons, permittivity and Born charges with their ground state (32 atoms, 36 k-points, further k-points of its own for the field's response): 78 s on 16 vCPUs (AMD EPYC).", "pydefect, finite-size charge corrections, 61 runs: 1 to 4 s each on 4 vCPUs, summing to 2.5 min.", "Its runs, timed or not, include those on the perfect crystal, and any on an element, but not those behind its hull of competing phases."]}}